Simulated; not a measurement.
{"formula": "NbV2Se4S2", "space_group": "P3m1", "property": "magnetic moments under pressure", "method": {"name": "r²SCAN+rVV10, from cells of slightly less and more volume with the shape and atoms relaxed, at 0 K", "program": "dft", "known_error": "In our tests of r²SCAN on three strongly magnetic metals, the net moment's fall with pressure was within 12% of the measured one in two of them, but three times too small in YFe₂, and in 29 crystals whose d ln m/d ln V was 1 or more, another meta-GGA found no magnetic order in half, and typically differed by a factor of two in the rest."}, "notes": ["The remaining notes are on the crystal's structure and ground state.", "Without a U, r²SCAN+rVV10 can turn an insulating sulfide or selenide with moments into a metal, as r²SCAN did GaV₄S₈ in our tests, though most such metals had no gap in HSE06 either.", "r²SCAN+rVV10 can give a metal moments that are too large, or that the real one lacks, and can choose the wrong order."], "caution": "Some of these results are doubtful; see the notes after them.", "structure": {"cell": {"a": 3.336, "c": 19.478}, "sites": [["Nb", "1a", 0, 0, 0], ["V", "1a", 0, 0, 0.3485], ["V", "1b", "1/3", "2/3", 0.6774], ["Se", "1a", 0, 0, 0.5962], ["Se", "1a", 0, 0, 0.7585], ["Se", "1b", "1/3", "2/3", 0.2674], ["Se", "1b", "1/3", "2/3", 0.4298], ["S", "1b", "1/3", "2/3", 0.0802], ["S", "1b", "1/3", "2/3", 0.9197]], "relaxed_in": "r²SCAN+rVV10", "starting_structure": "a calculated one from the Alexandria database"}, "values": {"log_moment_slope_with_log_volume": null, "hydrostatic_bulk_modulus_GPa": null}, "ground_state": {"method": "r²SCAN+rVV10", "program": "dft", "energy_above_hull_meV_per_atom": 49, "magnetic_order": "ferrimagnetic", "kind_of_order_is_decided_in_this_method": false}, "notes_on_the_results": {"notes": ["The moments end in another state, even with no strain, so the numbers that follow may be far off, and don't count as results. With 2% less and more volume (steps of 0.02 in ln V), and the shape and atoms relaxed, in the same magnetic order, the pressure changes by +0.69 and −0.53 GPa, which is a bulk modulus of 30.5 GPa. Each 1% of volume changes a by 0.12% and c by 0.77%. The integral of the spin density's size, which is 0.34 μB per atom, changes by −1.12% when squeezed and by +1.01% when stretched, so d ln m/d ln V is 0.53.", "Its elastic constants didn't settle whether the structure is mechanically stable, and these results are for it with its symmetry kept.", "The remaining notes are on the crystal's structure and ground state.", "The magnetic order is undecided, since the lowest states are too close to rank with confidence."]}, "run_times": {"this_property": ["r²SCAN+rVV10 relaxation in a fixed cell, 5 runs (9 atoms, 450 k-points, spin-polarised): from 33 s to 58 s (both of those: 4 steps) on 16 vCPUs (AMD EPYC), summing to 3.7 min."]}}